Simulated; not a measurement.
{"formula": "Y2PdCu2", "space_group": "C2/m", "property": "orbital make-up of the electronic states", "method": {"name": "r²SCAN, with Löwdin's projections of the states", "program": "our DFT code", "known_error": "In our tests on 61 crystals, our DFT code and VASP agreed within 0.05 eV on a centre and 1 point on a share nine times in ten, but another choice of orbitals often changes a share by 10 to 60% of itself, and typically moves a centre by 0.1 eV, or by 0.3 for an early metal's d and 0.7 for a metal's p."}, "notes": ["Our DFT code projects the states on free atoms' orbitals, made orthogonal by Löwdin's method, and our own script averages over energy, so counts and shares are approximate.", "A shell's centre is the mean energy of the middle 80% of its filled states, over all its element's atoms, and its marks are the means around their 10% and 90% points. Its count includes its share of the bonds, so a formally empty shell has one too.", "Energies are from the Fermi level, and states are counted down to −12 eV, or −17 for Y 4d. A shell may have gaps between its marks, so its centre is a mean and needn't be a level. Weight in a distant band can pull a mark far out, and the centre too.", "Densities of states are of both spins, and are converged to about 5%, except beside narrow peaks and in dips. Those at the Fermi level are averaged over about 0.1 eV, so beside a steep edge they take in its tail.", "The rest of the states lies in shells that aren't named, such as most elements' outer s, or in no orbital, as between the atoms. Most metals' empty p shells aren't projected on, so their neighbours' counts and shares take in part of that weight.", "The d shell of Y is wide enough to take in part of the neighbours' states, so its weight in the filled states and at the Fermi level can be too high."], "structure": {"cell": {"a": 10.189, "b": 4.038, "c": 10.7, "beta": 114.55}, "sites": [["Y", "4i", 0.0161, 0, 0.341], ["Y", "4i", 0.1922, 0, 0.116], ["Pd", "4i", 0.2847, 0, 0.6698], ["Cu", "4i", 0.3663, 0, 0.4451], ["Cu", "4i", 0.4767, 0, 0.1071]], "relaxed_in": "r²SCAN", "starting_structure": "a calculated one from the Alexandria database"}, "values": {"filled_shells": {"Y 4d": {"electrons_per_atom": 2.1, "centre_eV": -2.22, "lower_mark_eV": -4.6, "upper_mark_eV": -0.3}, "Pd 4d": {"electrons_per_atom": 9.4, "centre_eV": -3.55, "lower_mark_eV": -4.5, "upper_mark_eV": -2.1}, "Cu 3d": {"electrons_per_atom": 9.7, "centre_eV": -3.17, "lower_mark_eV": -4.1, "upper_mark_eV": -2.3}}, "states_at_the_fermi_level_per_eV_per_atom": 0.62, "mean_states_per_eV_per_atom_in_ranges_from_the_fermi_level": {"−1.5 to 0 eV": 0.46, "−0.3 to 0 eV": 0.53, "0 to 0.3 eV": 0.66, "0 to 1.5 eV": 0.83}, "shares_at_the_fermi_level_percent": {"Y 4d": 63, "Cu 3d": 5, "Pd 4d": 4, "the rest": 28}, "states_at_the_fermi_level_per_eV_per_atom_of_its_element": {"Y 4d": 0.97, "Pd 4d": 0.13, "Cu 3d": 0.075}}, "ground_state": {"method": "r²SCAN", "program": "our DFT code", "energy_above_hull_meV_per_atom": 55, "magnetic_order": "none"}, "notes_on_the_results": {"notes": ["Within 1.5 eV of the Fermi level the density of states, per eV and atom and averaged over about 0.1 eV, is highest (1.03) at +0.90 eV. Within 1.5 eV of the Fermi level it is lowest (0.37) at −1.35 eV."]}, "run_times": {"this_property": ["Our DFT code, r²SCAN single point with density of states (10 atoms, 10×10×10 k-mesh, 18×18×18 k-mesh for the density of states): 1.8 min on 16 vCPUs (AMD EPYC)."]}}